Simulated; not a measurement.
{"reaction": "TaHBr4 → TaBr3 + HBr", "what": "Reductive elimination of H–Br from tetrabromohydridotantalum, in the gas", "about": "Each species is calculated as one uncharged molecule in vacuum, in its lowest form found, whatever its form in a real solid, liquid or vapour. Molecules are chosen to fill series, and some have never been made.", "series": ["Reductive elimination of H–Br from MHBr4, in the gas", "Reductive elimination of H–X from TaHX4, in the gas"], "method": {"program": "The DFT code, in Gaussian basis sets, with all electrons and scalar relativity (X2C).", "structures": "Shapes, conformers and spins were searched with the learned potential OrbMol-v2. The lowest few of each spin were then relaxed in PBE0-D3(BJ), which also gave the harmonic vibrations. That used x2c-TZVPPall on C and H, and the energies' basis on other atoms.", "energies": "Single points on those structures, each with a search for lower electronic states, in x2c-TZVPPall (quadruple zeta from K on) with added diffuse functions, and with no counterpoise correction. Open shells are unrestricted, and so is a singlet where that lowers it. Each species has the spin that is lowest in ωB97M-V, which is the main method. ωB97M(2) is a double hybrid. Its second-order term can fail badly for a partly filled d shell, above all in the first row.", "CCSD(T)": "On restricted Hartree–Fock orbitals, in x2c-TZVPPall, plus MP2's change on going to x2c-QZVPPall with added diffuse functions. Hf to Hg instead have cc-pwCVTZ-PP and cc-pwCVQZ-PP, with core potentials. The valence is correlated, with any shells just under it, and the rest is frozen. It isn't extrapolated to a complete basis.", "thermal_terms": "An ideal gas at 1 bar, of rigid rotors with PBE0-D3(BJ)'s unscaled harmonic vibrations. The entropy of modes under about 100 cm⁻¹ is damped by Grimme's formula. Only one conformer counts, so entropies and free energies of floppy molecules are rough. All the methods share these terms, and the spin–orbit shift.", "charges_and_bond_orders": "Intrinsic charges and spin populations come from the DFT code's own form of intrinsic atomic orbitals, and bond orders are Wiberg–Mayer indices in similar orbitals.", "spin_orbit_coupling": "Its shift is that of self-consistent two-component PBE0, in a triple-zeta basis with spin–orbit core potentials on heavy atoms. A light degenerate radical has its first-order lowering instead, and a free F, Cl or Br atom has its hydride's shift plus that lowering (an atom's from the DFT code's built-in PBE atom)."}, "check_against_measurements": "This reaction counts as unchecked, as the check had too few cases like it. On 16 measured enthalpies of reductive elimination (of H2, CH4, SiH4 or a halogen, mostly from groups 13 and 14), ωB97M-V is off by a mean of 11 kJ/mol (3.7%), and passes the marks that were set beforehand.", "check_of_the_search": "Of 139 random reactions that were searched again, with 2.5 times the effort and other random starts, 0 of 263 species and 2 of 32 saddles came out over 4 kJ/mol lower. The largest fall in a barrier was 41 kJ/mol (13%). The reaction enthalpies moved by a mean of 0.1 kJ/mol (0.04%). That leaves out 1 whose repeat hadn't ended.", "doubts": ["Some of these results are doubtful; see the notes after them."], "products_less_reactants": {"enthalpy_at_298_K_kJ_per_mol": {"ωB97M-V": 229.5, "PBE0-D3(BJ)": 245.6, "r²SCAN-D4": 255.8, "ωB97M(2)": 250.4, "CCSD(T)": 245.6}, "agreement": "The 5 values agree on its sign. They span 26 kJ/mol, or 11% of ωB97M-V's.", "its_parts_kJ_per_mol": {"ωB97M-V electronic energy": 239.5, "spin–orbit shift": -5.4, "PBE0-D3(BJ) zero-point energy": -7.9, "heating to 298 K": 3.3}, "PBE0-D3(BJ)_entropy_at_298_K_J_per_mol_K": 171, "ωB97M-V_Gibbs_energy_at_1_bar_kJ_per_mol": {"298 K": 179, "500 K": 144, "700 K": 110}, "D3(BJ)_dispersion's_part_of_PBE0's_value_kJ_per_mol": 13.2}, "barrier": {"path": "One step, in the reactant's spin, in which a hydrogen moves from the centre to the ligand, which leaves. No other mechanism was searched, and one may be faster. No saddle in the product's spin was searched, nor the crossing to it, so the real rate may be higher or lower by powers of ten.", "no_result": "The learned potential OrbMol-v2 found a saddle point, but neither PBE0-D3(BJ) nor ωB97M-V gave one from it that joins these reactants and products. That doesn't show that there is none."}, "species": [{"species": "TaHBr4", "name": "tetrabromohydridotantalum", "formula": "HBr4Ta", "spin": "singlet", "starts_relaxed": {"by the learned potential": 16, "by DFT, until clearly higher": 3}, "in_PBE0-D3(BJ)": {"bonds_to_the_centre": [{"ligand": "H", "count": 1, "distances_Å": {"Ta–H": 1.719}, "bond_order": 0.83, "relaxed_force_constant_N_per_m": 229, "ligand's_intrinsic_charge_e": -0.15}, {"ligand": "Br", "count": 2, "distances_Å": {"Ta–Br": 2.439}, "bond_order": 1.05, "relaxed_force_constant_N_per_m": 208, "ligand's_intrinsic_charge_e": -0.23}, {"ligand": "Br", "count": 2, "distances_Å": {"Ta–Br": 2.409}, "bond_order": 1.11, "relaxed_force_constant_N_per_m": 220, "ligand's_intrinsic_charge_e": -0.21}], "angles_degrees": {"Br–Ta–Br": [96, 120, 154], "Br–Ta–H": [77, 120]}, "centre's_charge_e": {"intrinsic": 1.04, "Bader": 2.25}, "dipole_moment_D": 0.58, "highest_filled_level_eV": -8.03, "orbital_gap_eV": 4.7, "zero_point_energy_kJ_per_mol": 29.2, "entropy_at_298_K_J_per_mol_K": 418, "strongest_harmonic_infrared_bands_[cm⁻¹,km/mol]": [[230, 7], [262, 66], [269, 100], [890, 24], [1988, 75]], "atoms_Å": "Ta 0.000 0.000 0.000; H -1.158 -0.900 -0.895; Br 1.373 -1.628 -1.191; Br 1.008 1.963 -0.966; Br -2.112 1.051 0.619; Br 0.612 -0.704 2.221"}}, {"species": "TaBr3", "name": "tantalum tribromide", "formula": "Br3Ta", "spin": "triplet", "⟨S²⟩_in_ωB97M-V": 2.006, "spins_tried": ["singlet", "triplet"], "electronic_energies_of_other_low_spins_over_this_one_kJ_per_mol": {"broken-symmetry singlet (a mixture of spins, with ⟨S²⟩ = 0.60 in ωB97M-V)": {"ωB97M-V": 0.9, "PBE0-D3(BJ)": 10.9, "r²SCAN-D4": 3.4, "ωB97M(2)": 2.8}}, "starts_relaxed": {"by the learned potential": 34, "by DFT, until clearly higher": 10}, "in_PBE0-D3(BJ)": {"bonds_to_the_centre": [{"ligand": "Br", "count": 2, "distances_Å": {"Ta–Br": 2.42}, "bond_order": 1.07, "relaxed_force_constant_N_per_m": 156, "ligand's_intrinsic_charge_e": -0.29}, {"ligand": "Br", "count": 1, "distances_Å": {"Ta–Br": 2.396}, "bond_order": 1.11, "relaxed_force_constant_N_per_m": 242, "ligand's_intrinsic_charge_e": -0.26}], "angles_degrees": {"Br–Ta–Br": [110, 125]}, "centre's_charge_e": {"intrinsic": 0.85, "Bader": 1.63}, "centre's_intrinsic_spin_population": 2.02, "dipole_moment_D": 1.03, "highest_filled_level_eV": -5.69, "orbital_gap_eV": 2.57, "zero_point_energy_kJ_per_mol": 5.4, "entropy_at_298_K_J_per_mol_K": 390, "strongest_harmonic_infrared_bands_[cm⁻¹,km/mol]": [[246, 93], [295, 49]], "atoms_Å": "Ta 0.000 0.000 0.000; Br -0.643 1.211 -1.993; Br -1.838 -0.013 1.574; Br 2.131 -1.032 0.362"}}, {"species": "HBr", "name": "hydrogen bromide", "formula": "HBr", "smiles": "Br", "spin": "singlet"}], "notes_on_the_results": {"doubts": ["In ωB97M-V the broken-symmetry singlet (a mixture of spins, with ⟨S²⟩ = 0.60 in ωB97M-V) of TaBr3 is only 1 kJ/mol higher, which is too little to be sure of its spin."]}, "run_times": ["search over shapes, conformers and spins, with the learned potential OrbMol-v2, 3 runs (2 to 6 atoms): 10 to 17 s each on 4 vCPUs (AMD EPYC).", "PBE0-D3(BJ) relaxations and vibrations, in the DFT code (6 atoms): 425 s on 8 vCPUs (AMD EPYC).", "single points in four functionals, with PBE0's charges and bond orders, in the DFT code (6 atoms): 77 s on 8 vCPUs (AMD EPYC).", "PBE0-D3(BJ) relaxations and vibrations, in the DFT code, 2 runs (2 to 4 atoms): 6 to 4,363 s each on 4 vCPUs (AMD EPYC).", "single points in four functionals, with PBE0's charges and bond orders, in the DFT code, 3 runs (2 to 4 atoms): 10 to 444 s each on 4 vCPUs (AMD EPYC).", "PBE0 single points without and with spin–orbit coupling, in the DFT code, 3 runs (2 to 6 atoms): 3 to 77 s each on 4 vCPUs (AMD EPYC).", "CCSD(T) in a triple-zeta basis, and MP2 in a quadruple-zeta one, in the DFT code, 2 runs (4 to 6 atoms): 127 to 471 s each on 16 vCPUs (AMD EPYC).", "CCSD(T) in a triple-zeta basis, and MP2 in a quadruple-zeta one, in the DFT code (2 atoms): 3 s on 4 vCPUs (AMD EPYC).", "search for the saddle point, with the learned potential OrbMol-v2 (6 atoms): 77 s on 4 vCPUs (AMD EPYC).", "PBE0-D3(BJ) saddle search and vibrations, in the DFT code (6 atoms): 6,201 s on 8 vCPUs (AMD EPYC).", "ωB97M-V saddle search, relaxations and vibrations, in the DFT code (6 atoms): 1,091 s on 16 vCPUs (AMD EPYC)."]}